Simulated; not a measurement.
{"formula": "C14H34N4O4", "space_group": "P-1", "property": "electric field gradients and quadrupole couplings", "method": {"name": "r²SCAN+rVV10", "program": "dft", "known_error": "In our tests on 74 crystals, 83 quadrupole couplings of various elements lay typically 10% from the measured ones, and within 25% four times in five, though small ones can be far off."}, "notes": ["The gradients are for atoms at rest. Vzz is the tensor's principal value of largest size. A coupling is the size of eQVzz/h, for the isotope's tabulated quadrupole moment Q (Stone, IAEA, INDC(NDS)-0833, 2021). A site's number counts its element's sites in the structure's order.", "Our tests had no ²H, and no ¹⁴N in a molecule. Where water or a CH₃, NH₃ or NH₄ group turns, a measured coupling is an average, and can be far smaller.", "The remaining notes are on the crystal's structure and ground state.", "In a crystal of molecules, the gap in r²SCAN+rVV10 was typically 35 to 45% narrower than by G₀W₀ in our tests."], "caution": "Some of these results are doubtful; see the notes after them.", "values": {"sites": {"C1": {"Vzz_1e21_V_per_m2": -0.44, "asymmetry": 0.28}, "C2": {"Vzz_1e21_V_per_m2": -0.29, "asymmetry": 0.1}, "C3": {"Vzz_1e21_V_per_m2": -0.35, "asymmetry": 0.54}, "C4": {"Vzz_1e21_V_per_m2": -0.24, "asymmetry": 0.52}, "C5": {"Vzz_1e21_V_per_m2": -0.42, "asymmetry": 0.69}, "C6": {"Vzz_1e21_V_per_m2": 3.95, "asymmetry": 0.11}, "C7": {"Vzz_1e21_V_per_m2": 2.95, "asymmetry": 0.05}, "H1": {"Vzz_1e21_V_per_m2": 2.72, "asymmetry": 0.02, "isotope": "2H", "quadrupole_coupling_size_MHz": 0.188, "highest_NQR_line_MHz": 0.142}, "H2": {"Vzz_1e21_V_per_m2": 2.72, "asymmetry": 0.02, "isotope": "2H", "quadrupole_coupling_size_MHz": 0.188, "highest_NQR_line_MHz": 0.142}, "H3": {"Vzz_1e21_V_per_m2": 2.7, "asymmetry": 0.02, "isotope": "2H", "quadrupole_coupling_size_MHz": 0.187, "highest_NQR_line_MHz": 0.141}, "H4": {"Vzz_1e21_V_per_m2": 2.72, "asymmetry": 0.03, "isotope": "2H", "quadrupole_coupling_size_MHz": 0.188, "highest_NQR_line_MHz": 0.142}, "H5": {"Vzz_1e21_V_per_m2": 2.7, "asymmetry": 0.02, "isotope": "2H", "quadrupole_coupling_size_MHz": 0.187, "highest_NQR_line_MHz": 0.141}, "H6": {"Vzz_1e21_V_per_m2": 2.73, "asymmetry": 0.02, "isotope": "2H", "quadrupole_coupling_size_MHz": 0.188, "highest_NQR_line_MHz": 0.143}, "H7": {"Vzz_1e21_V_per_m2": 3.22, "asymmetry": 0.14, "isotope": "2H", "quadrupole_coupling_size_MHz": 0.223, "highest_NQR_line_MHz": 0.175}, "H8": {"Vzz_1e21_V_per_m2": 3.19, "asymmetry": 0.18, "isotope": "2H", "quadrupole_coupling_size_MHz": 0.22, "highest_NQR_line_MHz": 0.175}, "H9": {"Vzz_1e21_V_per_m2": 3.32, "asymmetry": 0.18, "isotope": "2H", "quadrupole_coupling_size_MHz": 0.229, "highest_NQR_line_MHz": 0.182}, "H10": {"Vzz_1e21_V_per_m2": 2.72, "asymmetry": 0.02, "isotope": "2H", "quadrupole_coupling_size_MHz": 0.188, "highest_NQR_line_MHz": 0.142}, "H11": {"Vzz_1e21_V_per_m2": 2.73, "asymmetry": 0.03, "isotope": "2H", "quadrupole_coupling_size_MHz": 0.189, "highest_NQR_line_MHz": 0.143}, "H12": {"Vzz_1e21_V_per_m2": 3.13, "asymmetry": 0.2, "isotope": "2H", "quadrupole_coupling_size_MHz": 0.216, "highest_NQR_line_MHz": 0.173}, "H13": {"Vzz_1e21_V_per_m2": 2.72, "asymmetry": 0.03, "isotope": "2H", "quadrupole_coupling_size_MHz": 0.188, "highest_NQR_line_MHz": 0.142}, "H14": {"Vzz_1e21_V_per_m2": 2.69, "asymmetry": 0.03, "isotope": "2H", "quadrupole_coupling_size_MHz": 0.186, "highest_NQR_line_MHz": 0.141}, "H15": {"Vzz_1e21_V_per_m2": 2.7, "asymmetry": 0.07, "isotope": "2H", "quadrupole_coupling_size_MHz": 0.186, "highest_NQR_line_MHz": 0.143}, "H16": {"Vzz_1e21_V_per_m2": 2.63, "asymmetry": 0.07, "isotope": "2H", "quadrupole_coupling_size_MHz": 0.182, "highest_NQR_line_MHz": 0.14}, "H17": {"Vzz_1e21_V_per_m2": 3.13, "asymmetry": 0.2, "isotope": "2H", "quadrupole_coupling_size_MHz": 0.217, "highest_NQR_line_MHz": 0.173}, "O1": {"Vzz_1e21_V_per_m2": -15.2, "asymmetry": 0.97, "isotope": "17O", "quadrupole_coupling_size_MHz": 9.42, "highest_NQR_line_MHz": 2.5}, "O2": {"Vzz_1e21_V_per_m2": 12.6, "asymmetry": 0.96, "isotope": "17O", "quadrupole_coupling_size_MHz": 7.82, "highest_NQR_line_MHz": 2.08}, "N1": {"Vzz_1e21_V_per_m2": -7.76, "asymmetry": 0.3, "Vzz_axis": "at 87° to the line to its nearest atom, an H", "isotope": "14N", "quadrupole_coupling_size_MHz": 3.84, "highest_NQR_line_MHz": 3.16}, "N2": {"Vzz_1e21_V_per_m2": -7.47, "asymmetry": 0.35, "Vzz_axis": "at 84° to the line to its nearest atom, an H", "isotope": "14N", "quadrupole_coupling_size_MHz": 3.69, "highest_NQR_line_MHz": 3.09}}}, "structure": {"cell": {"a": 5.107, "b": 7.276, "c": 11.873, "alpha": 86.36, "beta": 80.02, "gamma": 76.03}, "sites": [["C", "2i", 0.0243, 0.3595, 0.1373], ["C", "2i", 0.0624, 0.9135, 0.9631], ["C", "2i", 0.1124, 0.631, 0.2375], ["C", "2i", 0.1487, 0.1859, 0.064], ["C", "2i", 0.2367, 0.4595, 0.1624], ["C", "2i", 0.3273, 0.7255, 0.2645], ["C", "2i", 0.4194, 0.7643, 0.5782], ["H", "2i", -0.0001, 0.5872, 0.3178], ["H", "2i", 0.0364, 0.2654, 0.8047], ["H", "2i", 0.0873, 0.6829, 0.7818], ["H", "2i", 0.1276, 0.5409, 0.9056], ["H", "2i", 0.1783, 0.9549, 0.8827], ["H", "2i", 0.2127, 0.8129, 1.0062], ["H", "2i", 0.1916, 0.8206, 0.419], ["H", "2i", 0.1672, 0.9962, 0.6541], ["H", "2i", 0.1605, 0.2857, 0.431], ["H", "2i", 0.2653, 0.2273, 0.9838], ["H", "2i", 0.2984, 0.0861, 0.1078], ["H", "2i", 0.2844, 0.4545, 0.4921], ["H", "2i", 0.3482, 0.5033, 0.0816], ["H", "2i", 0.3896, 0.3589, 0.2041], ["H", "2i", 0.4267, 0.7856, 0.1866], ["H", "2i", 0.4862, 0.6216, 0.3011], ["H", "2i", 0.5173, 0.9832, 0.6507], ["O", "2i", 0.2116, 0.8788, 0.3418], ["O", "2i", 0.2274, 0.7037, 0.5497], ["N", "2i", 0.3193, 0.3277, 0.4537], ["N", "2i", 0.3651, 0.921, 0.6399]], "relaxed_in": "r²SCAN+rVV10", "starting_structure": "a measured one from the Crystallography Open Database"}, "ground_state": {"method": "r²SCAN+rVV10", "program": "dft", "energy_above_hull_meV_per_atom": 57, "magnetic_order": "none"}, "notes_on_the_results": {"notes": ["By Löwdin's projections, N1's p orbital along the axis of Vzz holds 1.69 electrons, and the two across it 1.29 each on average; N2's p orbital along the axis of Vzz holds 1.68 electrons, and the two across it 1.29 each on average. These counts move charge from anions to cations, so they compare only between sites with like neighbours, and to about 0.03 electron. In our tests such counts followed large changes of a gradient, but not always those of about 10%.", "Where the asymmetry is near 1, Vzz's sign and axis say little.", "The remaining notes are on the crystal's structure and ground state.", "Its volume ends 9% smaller than in the measured structure from which it began. The calculation leaves out thermal and zero-point expansion."]}, "run_times": {"this_property": ["r²SCAN+rVV10 single point with electric field gradients (56 atoms, 112 k-points): 35 s on 16 vCPUs (Intel Xeon).", "r²SCAN+rVV10 single point (56 atoms, 112 k-points): 31 s on 16 vCPUs (Intel Xeon).", "Together these used 18 vCPU-minutes."]}}